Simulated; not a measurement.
{"material": "amorphous SiO₂/largely crystalline HfO₂ with an oxide layer of 50% Gd and 50% P", "family": "dipole layers between amorphous silica and largely crystalline hafnia", "design": {"dopant": "P", "codopant": "Gd", "share": 50}, "added_cations_1e14_per_cm2": {"Gd": 3.63, "P": 3.63}, "method": "Learned potentials made this structure. NEP89 quenched the two films, and PET-MAD relaxed them, and then, with every mass set to 25 u, melted the middle of the stack at 5000 K, held it at 3200 K for 4.5 ps, cooled it to 1400 K in 9 ps and then to 100 K, and relaxed it. r²SCAN in VASP at 420 eV (PAW, Γ point, dipole correction) then relaxed it for up to 12 steps, towards 0.12 eV/Å. Atoms tagged 0 stayed where the potentials put them, and those tagged 2 moved as one body. A threshold shift is the vacuum step of a blank, which is the same stack with a layer of HfO₂, less this stack's. The learned potential is poor for open 4f shells, so it melted Y in place of Gd, and only the DFT relaxation tells the two apart. There Gd is trivalent, with its 4f electrons held in the core, so their levels are left out of the gap. In trials with P alone, no chain of bonds joined the silica to the hafnia in 3 of 16 cells. The shift of such a cell is that of two separate faces with the oxide between them, and not of a bonded gate stack. Our DFT code has no PAW file of Eu, Gd or Yb with 4f in the core, so VASP calculated these cells. The undoped ones are our DFT code's.", "check_against_measurements": "This method missed its check: for six elements, differences between mean shifts were 0.32 V off, where 0.25 was allowed and predicting no change gives 0.44. That supports a large change's direction, and not its size. The other quantities are unchecked. Measured with Gd alone, in other stacks: about −0.35 V from a cap of unknown dose, though +0.11 V without the gate's silicon overlayer (Caraveo-Frescas et al., Applied Physics Letters, 2012). No measured shift was compared for P.", "limits": "There is no silicon channel, gate metal or fixed charge, and the layer was put at the interface by hand. The potentials have no explicit long-range electrostatics. PET-MAD's energies favour large dipoles more than r²SCAN's do, so it probably exaggerates differences between layers. The slab's free faces can set its gap. The melt's height is fixed by an assumed volume for each oxide, which the added thickness mostly repeats.", "note": "This is one small glass. Its step scatters from glass to glass by 0.6 to 1.2 V, depending on the layer, so only the mean of many is a prediction. A state's shares are of its weight inside VASP's PAW spheres, and another division would give other shares.", "zero_of_the_shifts": "The blank only adds HfO₂ to HfO₂, which should shift nothing, yet its vacuum step lies 0.26 ± 0.05 V from that of the stack with no layer, for an unknown cause. So the zero of these shifts is unsure by about that much, and those from the blank were mostly more negative than the measured ones.", "threshold_shift_of_all_cells_V": {"mean": -0.364, "standard_error": 0.089, "cells": 127, "mean_from_the_stack_with_no_layer": -0.092}, "r2SCAN": {"vacuum_step_hafnia_less_silica_eV": 0.128, "slab_gap_eV": 1.939, "highest_filled_state_shares": {"O": 0.89, "Si": 0.0, "Hf": 0.11, "P": 0.0, "Gd": 0.0}, "lowest_empty_state_shares": {"O": 0.53, "Si": 0.44, "Hf": 0.0, "P": 0.0, "Gd": 0.03}, "threshold_shift_V": -1.097, "largest_force_left_eV_per_angstrom": 0.092, "dopants": {"Gd": {"effective_coordination_number": 4.68, "oxygen_bond_angstrom": 2.254, "share_of_its_oxygens_on_Si": 0.44, "share_of_its_oxygens_on_Hf": 0.33}, "P": {"effective_coordination_number": 3.93, "oxygen_bond_angstrom": 1.532, "share_of_its_oxygens_on_Si": 0.25, "share_of_its_oxygens_on_Hf": 0.44}}, "Si_O_Si_bridges": 42, "oxygens_on_one_Si": 11, "O_O_bonds": 0}, "structure_from_the_learned_potentials": {"cell_angstrom": [10.5, 10.5, 30.0], "elements": "O O O Si O O Si O O Si Si Si O O Si Si O Si O Si O Si Si Si O O Si O Si O O O Si Si O O Si O O Si O O Si O O O O O O O O O O Si O Si Si O O Si O O O O O O O O Si O O O O Hf Hf O O O O O O O O Hf Hf O O Hf O O O Hf O O O O Hf Hf O O O O Hf O Hf O O O Hf O Hf Hf O O O O O Hf Hf Hf O O O Hf Hf O O Hf O Hf O O O Hf O Hf O O O O Hf O Hf O P O O O O O O Gd O O O O O Gd O P O P O Gd P O O Gd", "tags": "011011110011110001000010000011011101011110111101000011001110011110001010212112212221211212111111112222111222212212111221122122111222221121122211111111111111111111111111", "positions_angstrom": [[9.99, 1.163, 5.434], [7.837, 4.117, 15.637], [0.744, 8.257, 14.85], [6.334, 0.602, 7.224], [10.106, 8.153, 9.392], [3.684, 3.542, 13.72], [6.26, 2.224, 12.395], [0.893, 0.028, 10.736], [8.33, 4.993, 7.927], [7.31, 4.896, 9.191], [1.315, 2.649, 8.777], [3.534, 7.787, 9.234], [8.719, 10.192, 10.702], [0.899, 3.048, 10.283], [10.016, 8.405, 7.815], [2.273, 7.023, 7.044], [2.165, 5.665, 6.146], [4.168, 4.377, 12.474], [5.89, 4.426, 8.51], [10.462, 2.546, 6.224], [2.137, 4.033, 8.216], [7.879, 7.685, 6.001], [0.782, 7.789, 13.349], [8.198, 4.75, 6.31], [9.816, 9.944, 7.314], [5.176, 10.099, 6.672], [4.969, 8.501, 6.894], [7.59, 0.715, 6.206], [10.209, 0.898, 14.486], [5.54, 3.608, 11.939], [8.616, 7.689, 7.439], [9.897, 0.624, 12.88], [10.076, 8.705, 15.984], [10.086, 10.181, 11.607], [2.608, 6.528, 8.569], [7.034, 1.688, 11.008], [9.007, 10.452, 5.989], [0.365, 8.992, 17.355], [3.899, 7.361, 10.717], [7.236, 0.212, 10.249], [5.208, 0.985, 12.775], [3.49, 7.952, 6.45], [3.812, 7.403, 12.328], [7.076, 2.45, 13.794], [2.258, 1.306, 8.921], [3.066, 4.353, 11.246], [8.546, 9.016, 5.237], [7.646, 5.622, 10.487], [6.987, 0.029, 8.589], [0.841, 7.789, 7.094], [8.214, 6.169, 5.467], [1.482, 3.083, 5.863], [4.534, 8.811, 12.757], [4.824, 10.155, 11.886], [6.249, 7.796, 6.156], [5.566, 3.624, 7.112], [1.446, 4.324, 11.151], [4.422, 5.986, 12.816], [3.523, 0.135, 11.033], [2.477, 4.132, 6.631], [10.492, 2.224, 7.806], [1.248, 1.254, 14.68], [6.092, 9.785, 10.935], [2.595, 9.133, 9.168], [2.271, 7.583, 12.809], [5.664, 2.043, 7.424], [4.088, 3.887, 6.483], [4.992, 8.235, 8.483], [2.309, 0.032, 9.951], [6.736, 4.058, 6.063], [0.724, 5.621, 10.592], [9.41, 3.754, 5.88], [3.492, 0.419, 22.749], [1.347, 9.217, 19.043], [2.08, 5.675, 23.234], [2.767, 3.538, 16.434], [2.38, 9.224, 21.059], [8.701, 2.177, 24.713], [8.702, 9.173, 24.714], [1.804, 3.915, 19.339], [0.965, 0.426, 22.948], [6.216, 3.927, 22.949], [0.643, 9.176, 24.76], [8.39, 3.964, 20.534], [9.996, 0.425, 24.341], [4.566, 5.374, 16.388], [10.047, 5.26, 17.893], [2.081, 9.175, 23.234], [4.702, 5.506, 20.776], [8.702, 5.677, 24.716], [3.077, 9.027, 17.343], [0.989, 1.99, 19.367], [0.455, 2.441, 17.528], [5.359, 10.104, 17.763], [7.459, 2.181, 21.141], [2.322, 2.108, 21.131], [3.712, 6.989, 17.433], [6.462, 8.99, 19.239], [8.744, 7.42, 22.756], [3.451, 9.173, 24.707], [8.744, 0.421, 22.757], [0.642, 2.176, 24.761], [3.9, 7.295, 20.691], [2.545, 7.407, 19.172], [0.825, 4.215, 16.784], [6.217, 0.428, 22.948], [3.491, 3.923, 22.75], [0.963, 3.925, 22.946], [4.744, 7.425, 24.335], [7.494, 5.712, 21.173], [7.332, 9.177, 23.241], [2.079, 2.177, 23.233], [0.1, 7.744, 19.858], [5.89, 2.176, 24.762], [2.453, 0.513, 19.041], [7.809, 9.118, 21.009], [7.512, 3.928, 18.746], [4.744, 0.425, 24.334], [9.996, 3.925, 24.34], [1.039, 5.896, 19.404], [9.801, 2.441, 20.332], [0.966, 7.425, 22.947], [6.217, 7.427, 22.95], [3.601, 3.877, 20.497], [4.744, 3.925, 24.335], [5.891, 5.675, 24.763], [4.93, 8.163, 16.162], [8.712, 0.612, 20.611], [4.183, 0.044, 15.587], [7.331, 2.177, 23.24], [3.449, 2.174, 24.704], [3.451, 5.677, 24.705], [0.644, 5.674, 24.76], [9.996, 7.425, 24.34], [9.89, 5.393, 20.506], [8.814, 7.199, 20.637], [3.493, 7.421, 22.749], [4.732, 2.093, 20.105], [2.237, 5.761, 21.102], [8.741, 3.924, 22.757], [7.331, 5.676, 23.242], [5.891, 9.178, 24.762], [3.675, 0.44, 20.669], [10.452, 6.391, 13.128], [4.172, 4.002, 16.951], [8.976, 4.504, 12.884], [5.063, 7.404, 18.844], [9.606, 10.142, 15.323], [1.985, 5.83, 17.405], [0.975, 4.105, 12.732], [0.131, 4.703, 14.948], [9.567, 6.79, 10.885], [4.995, 9.278, 20.61], [10.476, 0.079, 19.769], [5.019, 2.82, 16.486], [7.779, 7.452, 18.908], [9.313, 2.244, 14.825], [6.334, 2.124, 18.26], [8.965, 7.553, 16.11], [4.407, 9.529, 16.666], [10.355, 8.636, 12.231], [7.844, 2.664, 15.194], [4.286, 4.12, 18.47], [3.265, 1.884, 14.926], [10.288, 4.816, 13.465], [7.446, 0.327, 19.085], [7.34, 1.721, 16.251], [8.124, 5.84, 17.179]]}, "structure_after_r2SCAN": {"cell_angstrom": [10.5, 10.5, 30.0], "elements": "O O O Si O O Si O O Si Si Si O O Si Si O Si O Si O Si Si Si O O Si O Si O O O Si Si O O Si O O Si O O Si O O O O O O O O O O Si O Si Si O O Si O O O O O O O O Si O O O O Hf Hf O O O O O O O O Hf Hf O O Hf O O O Hf O O O O Hf Hf O O O O Hf O Hf O O O Hf O Hf Hf O O O O O Hf Hf Hf O O O Hf Hf O O Hf O Hf O O O Hf O Hf O O O O Hf O Hf O P O O O O O O Gd O O O O O Gd O P O P O Gd P O O Gd", "tags": "011011110011110001000010000011011101011110111101000011001110011110001010212112212221211212111111112222111222212212111221122122111222221121122211111111111111111111111111", "positions_angstrom": [[9.99, 1.163, 5.434], [7.656, 4.242, 15.395], [0.634, 8.375, 14.807], [6.334, 0.602, 7.224], [10.115, 8.175, 9.387], [3.674, 3.599, 13.524], [6.165, 2.312, 12.222], [0.81, 0.062, 10.583], [8.33, 4.993, 7.927], [7.31, 4.896, 9.191], [1.324, 2.647, 8.768], [3.518, 7.814, 9.219], [8.646, 10.132, 10.649], [0.916, 3.032, 10.274], [10.016, 8.405, 7.815], [2.273, 7.023, 7.044], [2.165, 5.665, 6.146], [4.151, 4.473, 12.31], [5.89, 4.426, 8.51], [10.462, 2.546, 6.224], [2.137, 4.033, 8.216], [7.879, 7.685, 6.001], [0.791, 7.902, 13.319], [8.198, 4.75, 6.31], [9.816, 9.944, 7.314], [5.176, 10.099, 6.672], [4.969, 8.501, 6.894], [7.59, 0.715, 6.206], [10.013, 1.005, 14.305], [5.475, 3.686, 11.684], [8.616, 7.689, 7.439], [9.797, 0.766, 12.681], [9.822, 8.814, 15.776], [10.037, 10.221, 11.504], [2.608, 6.528, 8.569], [7.012, 1.723, 10.901], [9.007, 10.452, 5.989], [-0.021, 9.135, 17.198], [3.845, 7.47, 10.72], [7.194, 0.218, 10.222], [5.117, 1.091, 12.622], [3.49, 7.952, 6.45], [3.824, 7.486, 12.333], [6.935, 2.589, 13.61], [2.283, 1.319, 8.868], [3.018, 4.507, 11.118], [8.546, 9.016, 5.237], [7.57, 5.707, 10.448], [6.987, 0.029, 8.589], [0.841, 7.789, 7.094], [8.214, 6.169, 5.467], [1.482, 3.083, 5.863], [4.577, 8.871, 12.752], [4.761, 10.202, 11.844], [6.249, 7.796, 6.156], [5.566, 3.624, 7.112], [1.405, 4.379, 11.068], [4.442, 6.049, 12.736], [3.409, 0.096, 11.03], [2.477, 4.132, 6.631], [10.492, 2.224, 7.806], [1.047, 1.338, 14.539], [6.004, 9.836, 10.866], [2.584, 9.158, 9.075], [2.3, 7.701, 12.845], [5.664, 2.043, 7.424], [4.088, 3.887, 6.483], [4.992, 8.235, 8.483], [2.262, 0.032, 9.883], [6.736, 4.058, 6.063], [0.613, 5.612, 10.465], [9.41, 3.754, 5.88], [3.021, 0.553, 22.474], [0.887, 9.352, 18.91], [1.609, 5.81, 22.958], [2.454, 3.65, 16.204], [1.93, 9.348, 20.83], [8.23, 2.311, 24.438], [8.232, 9.307, 24.439], [1.341, 4.03, 18.994], [0.494, 0.56, 22.673], [5.745, 4.061, 22.674], [0.172, 9.311, 24.485], [7.977, 4.107, 20.301], [9.525, 0.559, 24.065], [4.233, 5.499, 16.214], [9.703, 5.396, 17.639], [1.61, 9.309, 22.959], [4.212, 5.649, 20.525], [8.23, 5.811, 24.44], [2.778, 9.139, 16.99], [0.543, 2.084, 19.163], [0.042, 2.471, 17.314], [5.053, 10.151, 17.446], [7.0, 2.322, 20.852], [1.852, 2.263, 20.865], [3.321, 7.124, 17.215], [6.046, 9.115, 18.994], [8.273, 7.554, 22.481], [2.98, 9.307, 24.432], [8.273, 0.555, 22.482], [0.171, 2.31, 24.486], [3.456, 7.453, 20.441], [2.116, 7.585, 18.922], [0.533, 4.255, 16.708], [5.746, 0.562, 22.673], [3.02, 4.057, 22.475], [0.492, 4.06, 22.67], [4.273, 7.56, 24.06], [7.048, 5.844, 20.907], [6.861, 9.311, 22.966], [1.608, 2.311, 22.958], [-0.345, 7.865, 19.654], [5.419, 2.31, 24.487], [2.014, 0.612, 18.82], [7.338, 9.236, 20.757], [7.143, 4.101, 18.501], [4.273, 0.559, 24.059], [9.525, 4.059, 24.064], [0.601, 6.064, 19.156], [9.344, 2.56, 20.078], [0.495, 7.559, 22.672], [5.746, 7.561, 22.675], [3.128, 4.026, 20.247], [4.273, 4.059, 24.059], [5.42, 5.809, 24.487], [4.634, 8.169, 15.892], [8.262, 0.75, 20.378], [3.987, 0.052, 15.226], [6.86, 2.311, 22.965], [2.978, 2.308, 24.429], [2.98, 5.811, 24.43], [0.173, 5.808, 24.485], [9.525, 7.559, 24.064], [9.44, 5.531, 20.219], [8.354, 7.323, 20.388], [3.022, 7.555, 22.474], [4.273, 2.227, 19.923], [1.769, 5.857, 20.825], [8.27, 4.058, 22.482], [6.86, 5.81, 22.967], [5.42, 9.312, 24.486], [3.242, 0.579, 20.43], [10.54, 6.473, 13.071], [3.836, 4.129, 16.749], [8.99, 4.725, 12.622], [4.643, 7.531, 18.64], [9.369, 10.215, 15.042], [1.658, 5.945, 17.21], [0.953, 4.169, 12.658], [-0.044, 4.718, 14.816], [9.489, 6.823, 10.934], [4.536, 9.441, 20.329], [10.037, 0.207, 19.602], [4.713, 2.965, 16.287], [7.371, 7.605, 18.639], [9.103, 2.331, 14.647], [5.971, 2.284, 18.105], [8.715, 7.66, 15.792], [4.134, 9.559, 16.336], [10.375, 8.733, 12.195], [7.653, 2.78, 15.02], [3.9, 4.192, 18.266], [3.081, 1.971, 14.732], [10.264, 4.915, 13.342], [7.041, 0.432, 18.848], [7.093, 1.882, 16.074], [7.771, 5.991, 16.905]]}, "run_times": ["melt and quench of 2 cells with the learned potential PET-MAD, 64 runs (168 atoms): 2,026 to 5,715 s each on 4 vCPUs (AMD EPYC, Intel Xeon).", "r²SCAN relaxation in VASP, 127 runs (168 atoms): 1,042 to 12,945 s each on 16 vCPUs (AMD EPYC, Intel Xeon).", "HSE06 single point in VASP, 4 runs (168 atoms): 2,112 to 3,821 s each on 16 vCPUs (AMD EPYC)."]}